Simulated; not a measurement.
{"formula": "Co2Te2BrCl", "space_group": "Pmm2", "property": "plasma frequency and Fermi velocity", "method": {"name": "r²SCAN+rVV10", "program": "The DFT code and BoltzTraP2 26.3.1", "known_error": "In our tests on 28 metals, its plasma frequencies missed the measured ones by 13% in the median and were mostly too high, most of all in the magnets Fe and FeSn, at 1.7 and 2.6 times the measured."}, "notes": ["BoltzTraP2 interpolated the bands from 4599 irreducible k-points. The sums over the Fermi surface are at 300 K, without spin–orbit coupling, averaged over magnetic domains. The plasma frequency is Drude's, unscreened. All electrons are taken to have one mean free path λ, which isn't calculated. Correlations that make electrons heavier are left out.", "These are the figures of the magnetic order that is given, and can change much with that order.", "The remaining notes are on the crystal's structure and ground state.", "Without a U, r²SCAN+rVV10 can turn an insulating oxide or halide with moments into a metal.", "r²SCAN+rVV10 can give a metal moments that are too large, or that the real one lacks, and can choose the wrong order."], "caution": "Some of these results are doubtful; see the notes after them.", "structure": {"cell": {"a": 3.558, "b": 5.152, "c": 7.286}, "sites": [["Co", "1a", 0, 0, 0], ["Co", "1d", 0.5, 0.5, 0.3099], ["Te", "1b", 0, 0.5, 0.0695], ["Te", "1c", 0.5, 0, 0.2407], ["Br", "1b", 0, 0.5, 0.5333], ["Cl", "1c", 0.5, 0, 0.7957]], "relaxed_in": "r²SCAN+rVV10", "starting_structure": "a calculated one, made by putting other elements into a structure from the Materials Project or the Crystallography Open Database and relaxing it with the learned potential PET-OMat"}, "values": {"plasma_frequency_eV": 0.58, "rms_fermi_velocity_1e5_m_per_s": 1.63, "resistivity_times_mean_free_path_1e-16_ohm_m2": 257, "lowest_plasma_frequency_eV": 0.28, "highest_plasma_frequency_eV": 0.86, "resistivity_times_mean_free_path_along_best_axis_1e-16_ohm_m2": 133, "resistivity_times_mean_free_path_along_worst_axis_1e-16_ohm_m2": 788}, "ground_state": {"method": "r²SCAN+rVV10", "program": "dft", "energy_above_hull_meV_per_atom": 154, "magnetic_order": "antiferromagnetic"}, "notes_on_the_results": {"notes": ["The plasma frequency is 0.86 eV along b, 0.45 along a and 0.28 along c, with a root mean square of 0.58. On their own k-mesh, these sums have 0.11 states per eV and atom at the Fermi level.", "The resistivity times λ is 133 × 10⁻¹⁶ Ω m² along b, 345 along a and 788 along c, with a harmonic mean of 257.", "In this method it has few carriers, whose number rests on a slight overlap of the bands, so these figures are only rough.", "The remaining notes are on the crystal's structure and ground state.", "The crystal's relaxation moved far from the starting structure.", "In its magnetic order, a distortion shifts atoms by up to 0.01 Å, which is averaged out in the structure that is given."]}, "run_times": {"this_property": ["r²SCAN+rVV10 single point with band energies, 19 runs (12 atoms, 320 k-points, spin-polarised): from 54 s (bands at 88 k-points) to 3.5 min (bands at 320 k-points) on 16 vCPUs, summing to 46 min.", "BoltzTraP2, band interpolation and Boltzmann transport, 4 runs (12 atoms, 16 bands): from 4 s (216 irreducible k-points) to 17 s (1,652 irreducible k-points) on 4 vCPUs (AMD EPYC), summing to 32 s.", "BoltzTraP2, band interpolation and Boltzmann transport (12 atoms, 16 bands, 4,599 irreducible k-points): 57 s on 32 vCPUs (AMD EPYC).", "Together these used 13 vCPU-hours."]}}